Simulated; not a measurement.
{"formula": "ZrTiN", "space_group": "Pmmn", "property": "phonon spectrum", "method": {"name": "harmonic phonons by finite displacements in r²SCAN", "program": "The DFT code for the forces and phonopy 4.13 for the interpolation, with our own scripts for the force constants and sums", "known_error": "In our tests on crystals that r²SCAN makes metals without moments, the entropy at 298 K was typically 2% from the measured one and at worst 13% too low (13 crystals), the highest optical frequency at Γ, without any longitudinal shift, typically 4% and at worst 14% (14), and the zone's boundary wasn't tested."}, "notes": ["The force constants are from frozen waves at 15 distinct wavevectors, on a superlattice that is at least 12 Å across.", "The electrons are smeared by 0.15 eV, which weakens any anomaly that comes from the Fermi surface.", "The sums over the modes are given whether or not the crystal survives to each temperature, and leave out anharmonicity, thermal expansion and the electrons' part.", "The k-points can move a metal's low modes far: in our tests a denser mesh raised one by half in one metal, and made a large imaginary one real in another.", "An instability that the Fermi surface causes between the calculated wavevectors could be missed, as could a weak one to a uniform strain.", "The Debye temperature is that of a Debye spectrum with the same mean frequency, and can lie far from the usual one, which rests on the sound waves.", "The dispersion's lines are in the reciprocal axes of the conventional cell, and run from Γ up to the wave that doubles the primitive cell. A point with * is interpolated, which is least sure for the lowest branches, and can make a real mode imaginary.", "Wavevectors q are in the reciprocal axes of the conventional cell."], "values": {"has_imaginary_modes": false, "highest_frequency_cm-1": 626, "optical_frequencies_at_gamma_cm-1": [137, 159, 165, 193, 199, 259, 265, 272, 306, 468, 476, 505, 546, 584, 626], "frequencies_at_zone_boundary_cm-1": {"q = (0, 1/2, 1/2)": [63, 63, 137, 137, 168, 168, 232, 232, 233, 233, 356, 356, 473, 473, 534, 534, 623, 623], "q = (0, 0, 1/2)": [83, 93, 96, 114, 117, 165, 187, 205, 258, 266, 276, 314, 460, 494, 509, 551, 591, 620], "q = (1/2, 1/2, 0)": [93, 93, 163, 163, 192, 192, 238, 238, 254, 254, 359, 359, 485, 485, 517, 517, 621, 621], "q = (1/2, 1/2, 1/2)": [96, 96, 153, 153, 184, 184, 235, 235, 252, 252, 365, 365, 487, 487, 520, 520, 622, 622], "q = (0, 1/2, 0)": [115, 115, 140, 140, 161, 161, 221, 221, 237, 237, 353, 353, 478, 478, 529, 529, 624, 624], "q = (1/2, 0, 0)": [141, 141, 156, 156, 199, 199, 233, 233, 268, 268, 284, 284, 480, 480, 511, 511, 595, 595], "q = (1/2, 0, 1/2)": [146, 146, 165, 165, 195, 195, 230, 230, 267, 267, 282, 282, 483, 483, 512, 512, 593, 593]}, "dispersion_cm-1": {"(ζ, 0, 0)": {"ζ = 0": [0, 0, 0, 137, 159, 165, 193, 199, 259, 265, 273, 306, 468, 476, 505, 546, 584, 626], "ζ = 1/8*": [48, 55, 95, 142, 161, 176, 194, 197, 254, 269, 273, 305, 469, 479, 499, 541, 584, 620], "ζ = 1/4*": [95, 97, 150, 153, 172, 196, 204, 206, 243, 273, 277, 300, 472, 483, 491, 532, 586, 609], "ζ = 3/8*": [122, 138, 151, 160, 187, 201, 229, 234, 239, 278, 284, 289, 475, 484, 496, 523, 590, 600], "ζ = 1/2": [141, 141, 156, 156, 199, 199, 233, 233, 268, 268, 284, 284, 480, 480, 511, 511, 595, 595]}, "(0, ζ, 0)": {"ζ = 0": [0, 0, 0, 137, 159, 165, 193, 199, 259, 265, 273, 306, 468, 476, 505, 546, 584, 626], "ζ = 1/8*": [39, 44, 70, 138, 158, 173, 196, 208, 254, 265, 272, 321, 468, 476, 508, 543, 591, 624], "ζ = 1/4": [81, 85, 96, 136, 156, 182, 205, 229, 244, 267, 281, 345, 469, 477, 516, 538, 608, 620], "ζ = 3/8*": [105, 118, 122, 129, 151, 179, 219, 224, 232, 255, 324, 359, 474, 478, 524, 533, 621, 622], "ζ = 1/2": [115, 115, 140, 140, 161, 161, 221, 221, 237, 237, 353, 353, 478, 478, 529, 529, 624, 624]}, "(0, 0, ζ)": {"ζ = 0": [0, 0, 0, 137, 159, 165, 193, 199, 259, 265, 273, 306, 468, 476, 505, 546, 584, 626], "ζ = 1/8*": [25, 26, 38, 134, 154, 168, 196, 196, 256, 267, 273, 307, 465, 481, 505, 546, 585, 625], "ζ = 1/4*": [49, 51, 73, 126, 141, 176, 188, 200, 255, 268, 274, 310, 462, 487, 507, 548, 587, 624], "ζ = 3/8*": [71, 74, 103, 112, 125, 174, 184, 203, 257, 267, 275, 313, 460, 492, 508, 550, 590, 621], "ζ = 1/2": [83, 93, 96, 114, 117, 165, 187, 205, 258, 266, 276, 314, 460, 494, 509, 551, 591, 620]}}, "density_of_states": {"bin_width_cm-1": 40, "percent_of_modes": [0, 2, 7, 12, 13, 11, 12, 4, 5, 1, 0, 5, 12, 5, 3, 8]}, "mean_frequency_cm-1": 315, "mean_frequency_by_element_cm-1": {"Zr": 159, "Ti": 272, "N": 512}, "debye_temperature_of_the_mean_frequency_K": 603, "widest_gap_cm-1": 90, "branch_groups": [{"branches": 12, "range_cm-1": [0, 367], "kinetic_energy_percent": {"Zr": 49, "Ti": 47}}, {"branches": 4, "range_cm-1": [457, 551], "kinetic_energy_percent": {"N": 94}}, {"branches": 2, "range_cm-1": [584, 626], "kinetic_energy_percent": {"N": 91}}], "zero_point_energy_meV_per_atom": 58.5, "vibrational_free_energy_meV_per_atom": {"50 K": 58, "100 K": 57, "200 K": 47, "298 K": 29, "600 K": -64, "1000 K": -245}, "vibrational_entropy_J_per_K_mol_atoms": {"50 K": 1.1, "100 K": 5.1, "200 K": 14.0, "298 K": 21.4, "600 K": 36.8, "1000 K": 49.1}, "isochoric_heat_capacity_J_per_K_mol_atoms": {"50 K": 3.0, "100 K": 9.0, "200 K": 16.5, "298 K": 20.1, "600 K": 23.5, "1000 K": 24.4}, "isochoric_specific_heat_at_298_K_J_per_g_K": 0.394, "mean_on_site_force_constant_N_per_m": {"Zr": 158, "Ti": 233, "N": 225}, "rms_displacement_along_one_axis_at_298_K_Å": {"Zr": 0.07, "Ti": 0.06, "N": 0.065}, "rms_displacement_along_one_axis_at_0_K_Å": {"Zr": 0.036, "Ti": 0.038, "N": 0.051}, "rms_displacement_by_axis_at_298_K_Å": {"Zr": {"a": 0.059, "b": 0.084, "c": 0.063}, "Ti": {"a": 0.059, "b": 0.051, "c": 0.068}, "N": {"a": 0.063, "b": 0.058, "c": 0.072}}}, "structure": {"origin_choice": 2, "cell": {"a": 3.187, "b": 4.108, "c": 6.624}, "sites": [["Zr", "2a", 0.25, 0.25, 0.1428], ["Ti", "2a", 0.25, 0.25, 0.5945], ["N", "2b", 0.25, 0.75, 0.6163]], "relaxed_in": "r²SCAN", "starting_structure": "a calculated one from the Alexandria database"}, "ground_state": {"method": "r²SCAN", "program": "dft", "energy_above_hull_meV_per_atom": 73, "magnetic_order": "none"}, "notes_on_the_results": {"notes": ["The zone's boundary is listed only where a wave doubles the cell. The softest mode there has 86% of its kinetic energy on Zr and 10% on Ti. Zr moves furthest."]}, "run_times": {"this_property": ["r²SCAN single point (6 atoms, 1,024 k-points): 19 s on 4 vCPUs (Intel Xeon).", "r²SCAN single point, 59 runs: from 11 s (6 atoms, 1,024 k-points) to 3.4 min (24 atoms, 256 k-points) on 16 vCPUs, summing to 79 min.", "phonopy, phonon spectrum and thermal properties from given force constants (6 atoms): 1 s on 4 vCPUs (Intel Xeon).", "phonopy, phonon density of states from given force constants (6 atoms): 1 s on 4 vCPUs (Intel Xeon).", "phonopy, phonon dispersion from given force constants (6 atoms): 1 s on 4 vCPUs (Intel Xeon).", "Together these used 21 vCPU-hours."]}}